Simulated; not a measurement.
{"formula": "SrCO3", "space_group": "Pnma", "property": "the elastic constants, and the bulk, shear and Young's moduli", "method": {"name": "small strains, starting from the crystal as relaxed in PBE", "program": "our DFT code", "run_in": "PBE", "as_run": ["Our DFT code strained the relaxed crystal, in PBE."], "by_quantity": ["bulk modulus: PBE, Hill's mean"], "in_general": "The cell is strained slightly along each independent direction, its atoms are relaxed, and the elastic constants are read from the stresses, in the ground state's own method and magnetic order. The moduli are Hill's means for a dense polycrystal at 0 K. They say how a perfect crystal gives at first, and nothing of when it yields or breaks. Our DFT code, VASP or ABINIT gives the forces and stresses, and our own scripts fit the constants to them. Outside our DFT code they also relax the atoms, and they correct VASP's stress for its cutoff."}, "notes": ["Our DFT code strained the relaxed crystal, in PBE."], "structure": {"cell": {"a": 6.143, "b": 5.154, "c": 8.486}, "sites": [["Sr", "4c", 0.2437, 0.25, 0.0838], ["C", "4c", 0.0827, 0.25, 0.7415], ["O", "4c", 0.0915, 0.25, 0.5891], ["O", "8d", 0.0838, 0.0322, 0.8183]], "relaxed_in": "PBE", "starting_structure": "a measured one from the Crystallography Open Database"}, "values": {"bulk_modulus_in_GPa": 57, "shear_modulus_in_GPa": 29, "Young's_modulus_in_GPa": 74}, "notes_on_the_results": {"notes": ["Elastic constants in GPa (atoms relaxed under strains of about 1%, x along a and y in the plane of a and b): C₁₁ = 71.0, C₁₂ = 29.2, C₁₃ = 37.4, C₂₂ = 135, C₂₃ = 48.4, C₃₃ = 95.5, C₄₄ = 32.7, C₅₅ = 30.8, C₆₆ = 22.9.", "A polycrystal, by Hill's mean: bulk modulus 56.7 GPa, shear modulus 28.9 GPa, Young's modulus 74.0 GPa, Poisson's ratio 0.28."]}, "run_times": {"this_calculation": ["Our DFT code, PBE relaxation in a fixed cell for the elastic constants, 7 runs (20 atoms, 72 k-points): from 8 s (6 steps) to 24 s (7 steps) on 16 vCPUs (AMD EPYC), summing to 1.9 min."]}}